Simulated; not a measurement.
{"formula": "CaZn2(O2)(PO4)2", "space_group": "Pbcn", "property": "a calculation that gave no result", "of": {"calculation": "the spins' linear response", "settings": {"transition": "Néel", "functional": "r2SCAN"}}, "method": {"name": "the spins' linear response, for the crystal as relaxed in r²SCAN", "program": "dft"}, "notes": ["The remaining notes are on the crystal's structure and ground state.", "Where the moments lie on non-metals, the gap in r²SCAN can be far narrower than a hybrid functional's.", "r²SCAN can choose the wrong magnetic order, or give one to a crystal that really has none."], "structure": {"cell": {"a": 16.463, "b": 7.43, "c": 6.655}, "sites": [["Ca", "4c", 0, 0.1215, 0.25], ["Zn", "8d", 0.2132, 0.4875, 0.2171], ["P", "8d", 0.1491, 0.1768, 0.9608], ["O", "8d", 0.0225, 0.4392, 0.4783], ["O", "8d", 0.0738, 0.0581, 0.9535], ["O", "8d", 0.1424, 0.2853, 0.1589], ["O", "8d", 0.1552, 0.2948, 0.7748], ["O", "8d", 0.2275, 0.0561, 0.9702]], "relaxed_in": "r²SCAN", "starting_structure": "a calculated one from the Alexandria database"}, "ground_state": {"method": "r²SCAN", "program": "dft", "energy_above_hull_meV_per_atom": 35, "magnetic_order": "antiferromagnetic"}, "notes_on_the_results": {"notes": ["The calculation in r²SCAN gave no ordering temperature. The response couldn't be completed, as happens where a moment dies on the finer mesh or the state is unstable, so there are no values."]}, "run_times": {"this_calculation": ["r²SCAN single point (60 atoms, 24 k-points, spin-polarised, light settings): 21 s on 16 vCPUs (Intel Xeon).", "r²SCAN single point with exchange couplings, stopped by an error (60 atoms, 24 k-points, spin-polarised): 15 min on 32 vCPUs (Intel Xeon).", "Together these used 7.9 vCPU-hours."]}}